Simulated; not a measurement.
{"formula": "Li3Ba2MgBi4", "space_group": "P-4m2", "property": "relaxed structure and formation energy", "method": {"name": "r²SCAN+rVV10", "program": "our DFT code"}, "notes": ["A learned potential took the relaxation's first steps, and DFT finished it. No distortion of lower symmetry was looked for, except any that an order of spins or orbitals brings, so the crystal may be unstable against one.", "The values with spin–orbit coupling rest on a further run, with no atom moved. All the others leave it out. In our tests on six compounds, our DFT code and VASP differed by 0.01 eV per atom on average in the coupling's effect on the formation energy.", "The hull is built from a list of measured and predicted phases of these elements, in the same method. Most of those were relaxed by a learned potential and then loosely by DFT, which in a few left the potential's cell as it was.", "Without spin–orbit coupling, which lowers free atoms of Tl, Pb, Bi and Po, the cohesive energy is too high.", "The states at the Fermi level are averaged over about 0.1 eV.", "A label such as Li1 counts that element's sites, in the structure's order.", "The formation energy is relative to bcc Li, bcc Ba, hcp Mg and rhombohedral Bi.", "Our list of phases has no other structure of this formula, so none was compared."], "values": {"formation_energy_eV_per_atom": -0.864, "energy_above_hull_meV_per_atom": 0, "cohesive_energy_eV_per_atom": 3.0, "band_gap_eV": 0.0, "states_at_fermi_level_per_eV_per_atom": 0.08, "unenhanced_sommerfeld_coefficient_mJ_per_K2_per_mol_of_atoms": 0.19, "density_g_per_cm3": 6.74, "volume_Å3_per_atom": 28.46, "magnetic_order": "none", "formation_energy_with_spin_orbit_eV_per_atom": -0.849, "band_gap_with_spin_orbit_eV": 0.0, "states_at_fermi_level_with_spin_orbit_per_eV_per_atom": 0.09, "dimensions_of_bonding": 3, "is_polar": false, "nearest_neighbours_Å": {"Li–Bi": 2.77, "Mg–Bi": 2.95, "Li–Ba": 3.71}, "neighbours": {"Li1": "4 Bi at 2.95 Å, 4 Mg at 3.45 Å and 4 Ba at 3.92 Å", "Li2": "5 Bi (1 at 2.77 and 4 at 2.89 Å) and 4 Ba at 3.71 Å", "Ba": "6 Li (4 at 3.71 and 2 at 3.92 Å), 8 Bi (4 at 3.73 and 4 at 3.79 Å) and 2 Mg at 3.92 Å", "Mg": "4 Bi at 2.95 Å, 4 Li at 3.45 Å and 4 Ba at 3.92 Å", "Bi1 and Bi2": "4 Li at 2.89 Å, 4 Bi at 3.45 Å and 4 Ba at 3.79 Å [distorted cuboctahedron]", "Bi3": "3 Li (1 at 2.77 and 2 at 2.95 Å), 2 Mg at 2.95 Å and 4 Ba at 3.73 Å"}, "lowest_mixture_of_other_formulas": [{"formula": "Li2BaBi2", "space_group": "P4/nmm", "share_of_atoms": 0.75, "formation_energy_eV_per_atom": -0.837, "structure_is_from": "OQMD"}, {"formula": "BaMg2Bi2", "space_group": "P-3m1", "share_of_atoms": 0.25, "formation_energy_eV_per_atom": -0.792, "structure_is_from": "the Materials Project"}], "energy_above_that_mixture_meV_per_atom": -38}, "structure": {"cell": {"a": 4.884, "c": 11.929}, "sites": [["Li", "1a", 0, 0, 0], ["Li", "2g", 0, 0.5, 0.3707], ["Ba", "2g", 0, 0.5, 0.7432], ["Mg", "1b", 0.5, 0.5, 0], ["Bi", "1c", 0.5, 0.5, 0.5], ["Bi", "1d", 0, 0, 0.5], ["Bi", "2g", 0, 0.5, 0.1387]], "relaxed_in": "r²SCAN+rVV10", "before_relaxation": {"source": "a calculated one from the Alexandria database", "space_group": "P-4m2", "cell": {"a": 4.943, "c": 12.102}, "sites": [["Li", "1a", 0, 0, 0], ["Li", "2g", 0, 0.5, 0.3704], ["Ba", "2g", 0, 0.5, 0.7435], ["Mg", "1b", 0.5, 0.5, 0], ["Bi", "1c", 0.5, 0.5, 0.5], ["Bi", "1d", 0, 0, 0.5], ["Bi", "2g", 0, 0.5, 0.1391]]}}, "notes_on_the_results": {"notes": ["The relaxed crystal is itself among the listed phases, one from Alexandria.", "No moments survive from a start with parallel spins."], "on_the_method": {"known_error": "On compounds with a large volume per atom in our tests, it missed measured formation enthalpies by 0.06 eV per atom and volumes by 1.7% on average. Its competing phases and elements may have used any of our builds. Put on one zero, their energies agreed within 0.13 meV per atom in nine of ten, but about one magnetic run in fifty ended in another state."}}, "run_times": {"relaxation_and_ground_state": ["The learned potential PET-MAD, first guess at the structure, which DFT may not use (10 atoms): 8 s on 4 vCPUs (AMD EPYC).", "Our DFT code, r²SCAN+rVV10 single point, 4 runs (10 atoms): from 18 s (100 k-points, light settings) to 39 s (294 k-points) on 4 vCPUs (Intel Xeon), summing to 1.8 min.", "Our DFT code, r²SCAN+rVV10 relaxation (10 atoms, 128 k-points, 6 steps): 19 s on 16 vCPUs (Intel Xeon).", "Our DFT code, r²SCAN+rVV10 single point with band energies (10 atoms, 192 k-points, bands at 102 k-points): 22 s on 16 vCPUs (Intel Xeon).", "Our DFT code, r²SCAN+rVV10 single point with density of states (10 atoms, 72 k-points, 576-point k-mesh for the density of states): 16 s on 16 vCPUs (Intel Xeon).", "Our DFT code, r²SCAN+rVV10+SOC single point with density of states (10 atoms, 72 k-points, 576-point k-mesh for the density of states): 45 s on 16 vCPUs (Intel Xeon).", "Together these used 35 vCPU-minutes."]}}